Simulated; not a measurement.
{"formula": "Co2TaTe2", "space_group": "Pnma", "property": "one free layer's structure and bands, and the energy to peel it off the crystal", "method": {"name": "r²SCAN+rVV10", "program": "dft", "known_error": "Layers with moments or a Hubbard U are all but untested against measurement, and in our tests of r²SCAN+rVV10 on others its exfoliation energies lay within the wide scatter of measurements for three crystals and 35% under the one measurement for a fourth, and of gapless layers only graphene has been compared, whose work function it put 0.3 eV too low."}, "notes": ["The layer's values leave out spin–orbit coupling.", "The free layer keeps the order of spins that it has within the crystal, and no other was tried.", "r²SCAN can give a metal moments that the real one lacks, so the layer's may be false, and so may the bands that it has with them.", "The shortest contact between the crystal's layers is Te–Te.", "The layer was relaxed with about 14 Å of vacuum between its images, keeping its symmetry, and wasn't tested for distortions or unstable vibrations. Its cell is converged to about 0.3% by its stress, with any steps made between relaxations in fixed cells.", "The space group and the ground state are the bulk crystal's, as are the sizes of the errors in the later notes, though their warnings about the method hold for the layer too.", "The remaining notes are on the crystal's structure and ground state.", "r²SCAN+rVV10 can give a metal moments that are too large, or that the real one lacks, and can choose the wrong order.", "r²SCAN puts the magnetic metals Cr, Fe and Co too low in energy beside many of their compounds, so this crystal's energy above the hull may be too high."], "structure": {"free_layer": {"layer_group_in_its_standard_setting": "pmmn", "cell": {"a": 6.58, "b": 6.601, "gamma": 90.0}, "columns": ["element", "x", "y", "height_Å", "moment_within_its_sphere_μB"], "atoms": [["Co", 0.5574, 0.0353, -1.194, -1.18], ["Co", 0.5574, 0.4647, -1.194, -1.18], ["Co", 0.9426, 0.0353, -1.194, -1.18], ["Co", 0.9426, 0.4647, -1.194, -1.18], ["Co", 0.0574, 0.5353, 1.194, 1.18], ["Co", 0.0574, 0.9647, 1.194, 1.18], ["Co", 0.4426, 0.5353, 1.194, 1.18], ["Co", 0.4426, 0.9647, 1.194, 1.18], ["Ta", 0.25, 0.75, -0.5, -0.08], ["Ta", 0.25, 0.25, -0.294, 0.02], ["Ta", 0.75, 0.75, 0.294, -0.02], ["Ta", 0.75, 0.25, 0.5, 0.08], ["Te", 0.75, 0.25, -2.931, 0.06], ["Te", 0.25, 0.0054, -2.772, 0.0], ["Te", 0.25, 0.4946, -2.772, 0.0], ["Te", 0.75, 0.75, -2.522, 0.03], ["Te", 0.25, 0.25, 2.522, -0.03], ["Te", 0.75, 0.5054, 2.772, 0.0], ["Te", 0.75, 0.9946, 2.772, 0.0], ["Te", 0.25, 0.75, 2.931, -0.06]], "relaxed_in": "r²SCAN+rVV10"}, "bulk_crystal": {"cell": {"a": 18.21, "b": 6.601, "c": 6.58}, "sites": [["Co", "8d", 0.1844, 0.0345, 0.0409], ["Co", "8d", 0.1845, 0.0355, 0.6552], ["Ta", "4c", 0.2342, 0.25, 0.3477], ["Ta", "4c", 0.2775, 0.25, 0.8484], ["Te", "4c", 0.0893, 0.25, 0.8491], ["Te", "4c", 0.3887, 0.25, 0.346], ["Te", "8d", 0.0978, 0.006, 0.3482]], "relaxed_in": "r²SCAN+rVV10", "starting_structure": "a calculated one from the Materials Project"}}, "values": {"exfoliation_energy_meV_per_Å2": 23.5, "exfoliation_energy_meV_per_atom": 51, "layer_band_gap_eV": 0.0, "layer_states_at_fermi_level_per_eV_per_atom": 0.29, "layer_work_function_eV": 4.39, "layer_magnetic_order": "antiferromagnetic", "layer_thickness_between_outermost_nuclei_Å": 5.86, "layer_strain_when_freed_percent": 0.0, "layer_spacing_in_the_crystal_Å": 9.1, "shortest_contact_between_layers_Å": 4.02}, "ground_state": {"method": "r²SCAN+rVV10", "program": "dft", "energy_above_hull_meV_per_atom": 52, "magnetic_order": "antiferromagnetic"}, "run_times": {"this_property": ["r²SCAN+rVV10 single point, 7 runs (spin-polarised): from 54 s (20 atoms, 81 k-points, cell with vacuum) to 15 min (40 atoms, 324 k-points) on 16 vCPUs (AMD EPYC), summing to 47 min.", "r²SCAN+rVV10 single point (40 atoms, 324 k-points, spin-polarised): 20 s on one H100 GPU.", "r²SCAN+rVV10 relaxation in a fixed cell (20 atoms, 81 k-points, spin-polarised, cell with vacuum, 4 steps): 45 s on 16 vCPUs (AMD EPYC).", "r²SCAN+rVV10 relaxation in a fixed cell, 2 runs (20 atoms, 81 k-points, spin-polarised, cell with vacuum, 4 steps): 6 s each on one H100 GPU.", "r²SCAN+rVV10 single point with band energies (20 atoms, 81 k-points, bands at 90 k-points, spin-polarised, cell with vacuum): 3.8 min on 16 vCPUs (AMD EPYC).", "Together these used 14 vCPU-hours and 32 s of an H100."]}}